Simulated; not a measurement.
{"series": "Ions by the loss of X from LaX, in the gas", "what_changes": "the ligand X", "about": "These values are gathered from the members' own records, and the series may have further members that aren't given here. A pair of members is compared in the methods that have both. The methods disagree on it if two put it in opposite orders, each by more than any stated margin, and it's otherwise too close to tell if one is within that margin. Signs are counted likewise. A percentage is null where the mean size is within the margin. Agreement between methods doesn't show that they're right.", "quantities": [{"quantity": "the threshold at 0 K of dissociative attachment, with the electron on what is lost, in eV", "methods_and_checks": ["A threshold is the least energy that an electron has to bring for the parts at rest, with no barrier or resonance calculated, and a negative one means that the step gives out energy. Single points in PySCF, in a triple-zeta basis with diffuse functions (quadruple zeta for CCSD(T)), on ωB97X-D3(BJ) structures, with a shared spin–orbit shift and, unless the value is vertical, zero-point energy. A member may never have been made. Each ion has the lowest form that any start reached. Other isomers weren't searched for, and may lie lower. Thresholds of attachment aren't checked against measurements."], "members": [{"member": "e⁻ + LaCp → La + Cp⁻ (X = Cp)", "note": "The methods disagree on the spin of LaCp: the triplet is lower in PBE0-D3(BJ) and r²SCAN-D4, by up to 0.06 eV. The relaxed LaCp is taken as the singlet in every method. In ωB97M-V, LaCp is a mixture of spins (⟨S²⟩ is 0.45, against 0.00 for a pure singlet), and no energy is corrected for that. Its own record has more doubts.", "ωB97M-V": 2.3, "PBE0-D3(BJ)": 2.36, "r²SCAN-D4": 2.29, "B2GP-PLYP-D3(BJ)": 2.45, "CCSD(T)": 2.29}, {"member": "e⁻ + La(iPrCp) → La + iPrCp⁻ (X = iPrCp, isopropylcyclopentadienyl)", "note": "The methods disagree on the spin of La(iPrCp): the triplet is lower in PBE0-D3(BJ) and r²SCAN-D4, by up to 0.03 eV. The relaxed La(iPrCp) is taken as the singlet in every method. In ωB97M-V, La(iPrCp) is a mixture of spins (⟨S²⟩ is 0.43, against 0.00 for a pure singlet), and no energy is corrected for that. Its own record has more doubts.", "ωB97M-V": 2.32, "PBE0-D3(BJ)": 2.38, "r²SCAN-D4": 2.28, "B2GP-PLYP-D3(BJ)": 2.48, "CCSD(T)": 2.3}, {"member": "e⁻ + LaH → La + H⁻ (X = H)", "note": "The spin–orbit shift, which is only rough for a transition metal's ions, is 0.11 eV for this value. In ωB97M-V, LaH is a mixture of spins (⟨S²⟩ is 0.30, against 0.00 for a pure singlet), and no energy is corrected for that. Its own record has more doubts.", "ωB97M-V": 1.93, "PBE0-D3(BJ)": 2.02, "r²SCAN-D4": 1.95, "B2GP-PLYP-D3(BJ)": 2.08, "CCSD(T)": 1.89}, {"member": "e⁻ + LaMe → La + CH3⁻ (X = Me)", "note": "In the reference determinant of CCSD(T), La is a mixture of spins (⟨S²⟩ is 1.19, against 0.75 for a pure doublet), which makes CCSD(T) and B2GP-PLYP-D3(BJ) less sure. One determinant may give only part of the spin–orbit lowering of the free La, so thresholds that produce it may be too high.", "ωB97M-V": 2.62, "PBE0-D3(BJ)": 2.7, "r²SCAN-D4": 2.6, "B2GP-PLYP-D3(BJ)": 2.71, "CCSD(T)": 2.6}, {"member": "e⁻ + LaF → La + F⁻ (X = F)", "note": "In ωB97M-V, LaF is a mixture of spins (⟨S²⟩ is 0.21, against 0.00 for a pure singlet), and no energy is corrected for that. In the reference determinant of CCSD(T), La is a mixture of spins (⟨S²⟩ is 1.19, against 0.75 for a pure doublet), which makes CCSD(T) and B2GP-PLYP-D3(BJ) less sure. Its own record has more doubts.", "ωB97M-V": 3.33, "PBE0-D3(BJ)": 3.29, "r²SCAN-D4": 3.33, "B2GP-PLYP-D3(BJ)": 3.26, "CCSD(T)": 3.27}, {"member": "e⁻ + LaCl → La + Cl⁻ (X = Cl)", "note": "The methods disagree on the spin of LaCl: the triplet is lower in r²SCAN-D4, by up to 0.02 eV. The relaxed LaCl is taken as the singlet in every method. The spin–orbit shift, which is only rough for a transition metal's ions, is 0.11 eV for this value. Its own record has more doubts.", "ωB97M-V": 1.52, "PBE0-D3(BJ)": 1.56, "r²SCAN-D4": 1.54, "B2GP-PLYP-D3(BJ)": 1.66, "CCSD(T)": 1.47}, {"member": "e⁻ + LaBr → La + Br⁻ (X = Br)", "note": "The methods disagree on the spin of LaBr: the triplet is lower in r²SCAN-D4, by up to 0.03 eV. The relaxed LaBr is taken as the singlet in every method. The spin–orbit shift, which is only rough for a transition metal's ions, is 0.10 eV for this value. Its own record has more doubts.", "ωB97M-V": 1.14, "PBE0-D3(BJ)": 1.2, "r²SCAN-D4": 1.17, "B2GP-PLYP-D3(BJ)": 1.37, "CCSD(T)": 1.08}, {"member": "e⁻ + La(NH2) → La + NH2⁻ (X = NH2, amido)", "note": "In the reference determinant of CCSD(T), La is a mixture of spins (⟨S²⟩ is 1.19, against 0.75 for a pure doublet), which makes CCSD(T) and B2GP-PLYP-D3(BJ) less sure. One determinant may give only part of the spin–orbit lowering of the free La, so thresholds that produce it may be too high.", "ωB97M-V": 3.4, "PBE0-D3(BJ)": 3.39, "r²SCAN-D4": 3.29, "B2GP-PLYP-D3(BJ)": 3.45, "CCSD(T)": 3.36}, {"member": "e⁻ + La(OH) → La + OH⁻ (X = OH, hydroxo)", "note": "In the reference determinant of CCSD(T), La is a mixture of spins (⟨S²⟩ is 1.19, against 0.75 for a pure doublet), which makes CCSD(T) and B2GP-PLYP-D3(BJ) less sure. One determinant may give only part of the spin–orbit lowering of the free La, so thresholds that produce it may be too high.", "ωB97M-V": 3.69, "PBE0-D3(BJ)": 3.63, "r²SCAN-D4": 3.58, "B2GP-PLYP-D3(BJ)": 3.67, "CCSD(T)": 3.66}, {"member": "e⁻ + La(OMe) → La + OCH3⁻ (X = OMe, methoxo)", "note": "In the reference determinant of CCSD(T), La is a mixture of spins (⟨S²⟩ is 1.19, against 0.75 for a pure doublet), which makes CCSD(T) and B2GP-PLYP-D3(BJ) less sure. One determinant may give only part of the spin–orbit lowering of the free La, so thresholds that produce it may be too high.", "ωB97M-V": 3.45, "PBE0-D3(BJ)": 3.35, "r²SCAN-D4": 3.27, "B2GP-PLYP-D3(BJ)": 3.53, "CCSD(T)": 3.51}, {"member": "e⁻ + La(SH) → La + SH⁻ (X = SH, sulfanyl)", "note": "In ωB97M-V, La(SH) is a mixture of spins (⟨S²⟩ is 0.26, against 0.00 for a pure singlet), and no energy is corrected for that. In the reference determinant of CCSD(T), La is a mixture of spins (⟨S²⟩ is 1.19, against 0.75 for a pure doublet), which makes CCSD(T) and B2GP-PLYP-D3(BJ) less sure. Its own record has more doubts.", "ωB97M-V": 1.53, "PBE0-D3(BJ)": 1.62, "r²SCAN-D4": 1.57, "B2GP-PLYP-D3(BJ)": 1.73, "CCSD(T)": 1.49}, {"member": "e⁻ + La(iPr-fmd) → La + iPr-fmd⁻ (X = iPr-fmd, N,N'-diisopropylformamidinato)", "note": "The methods disagree on the spin of La(iPr-fmd): the triplet is lower in r²SCAN-D4, by up to 0.21 eV. The relaxed La(iPr-fmd) is taken as the singlet in every method. In the reference determinant of B2GP-PLYP-D3(BJ), La is a mixture of spins (⟨S²⟩ is 1.29, against 0.75 for a pure doublet), which makes B2GP-PLYP-D3(BJ) less sure. Its own record has more doubts.", "ωB97M-V": 2.54, "PBE0-D3(BJ)": 2.39, "r²SCAN-D4": 2.06, "B2GP-PLYP-D3(BJ)": 2.67}], "agreement": {"margin": 0.05, "all methods": {"on_each_member's_sign": {"agree": 12, "disagree": 0}, "on_each_pair's_order": {"agree": 58, "disagree": 3, "too_close_to_tell": 5}}, "PBE0-D3(BJ) against ωB97M-V": {"on_each_member's_sign": {"agree": 12, "disagree": 0}, "on_each_pair's_order": {"agree": 61, "disagree": 0, "too_close_to_tell": 5}, "mean_difference": 0.01, "mean_absolute_difference_as_percent_of_the_mean_size": 2.8, "mean_absolute_difference_in_changes_between_members_as_percent_of_their_mean_size": 9.1}, "r²SCAN-D4 against ωB97M-V": {"on_each_member's_sign": {"agree": 12, "disagree": 0}, "on_each_pair's_order": {"agree": 59, "disagree": 3, "too_close_to_tell": 4}, "mean_difference": -0.07, "mean_absolute_difference_as_percent_of_the_mean_size": 3.6, "mean_absolute_difference_in_changes_between_members_as_percent_of_their_mean_size": 13.9}, "B2GP-PLYP-D3(BJ) against ωB97M-V": {"on_each_member's_sign": {"agree": 12, "disagree": 0}, "on_each_pair's_order": {"agree": 62, "disagree": 0, "too_close_to_tell": 4}, "mean_difference": 0.107, "mean_absolute_difference_as_percent_of_the_mean_size": 4.9, "mean_absolute_difference_in_changes_between_members_as_percent_of_their_mean_size": 9.9}, "CCSD(T) against ωB97M-V": {"on_each_member's_sign": {"agree": 11, "disagree": 0}, "on_each_pair's_order": {"agree": 52, "disagree": 0, "too_close_to_tell": 3}, "mean_difference": -0.0282, "mean_absolute_difference_as_percent_of_the_mean_size": 1.6, "mean_absolute_difference_in_changes_between_members_as_percent_of_their_mean_size": 3.2}}}, {"quantity": "the threshold at 0 K of dissociative ionisation, in eV", "methods_and_checks": ["A threshold is the least energy that an electron has to bring for the parts at rest, with no barrier or resonance calculated, and a negative one means that the step gives out energy. Single points in PySCF, in a triple-zeta basis with diffuse functions (quadruple zeta for CCSD(T)), on ωB97X-D3(BJ) structures, with a shared spin–orbit shift and, unless the value is vertical, zero-point energy. A member may never have been made. Each ion has the lowest form that any start reached. Other isomers weren't searched for, and may lie lower. The check that follows covers only the members that are marked as within it. On 16 measured thresholds of dissociative ionisation (of halomethanes, three hydrides and three carbonyls), ωB97M-V is off by a mean of 0.25 eV (2.1%), which passes the limit of 3% that was set beforehand, as do its trends."], "members": [{"member": "e⁻ + LaCp → La⁺ + Cp + 2 e⁻ (X = Cp)", "note": "The methods disagree on the spin of LaCp: the triplet is lower in PBE0-D3(BJ) and r²SCAN-D4, by up to 0.06 eV. The relaxed LaCp is taken as the singlet in every method. In ωB97M-V, LaCp is a mixture of spins (⟨S²⟩ is 0.45, against 0.00 for a pure singlet), and no energy is corrected for that. Its own record has more doubts.", "ωB97M-V": 9.58, "PBE0-D3(BJ)": 9.59, "r²SCAN-D4": 9.51, "B2GP-PLYP-D3(BJ)": 9.88, "CCSD(T)": 9.77}, {"member": "e⁻ + La(iPrCp) → La⁺ + iPrCp + 2 e⁻ (X = iPrCp, isopropylcyclopentadienyl)", "note": "The methods disagree on the spin of La(iPrCp): the triplet is lower in PBE0-D3(BJ) and r²SCAN-D4, by up to 0.03 eV. The relaxed La(iPrCp) is taken as the singlet in every method. In ωB97M-V, La(iPrCp) is a mixture of spins (⟨S²⟩ is 0.43, against 0.00 for a pure singlet), and no energy is corrected for that. Its own record has more doubts.", "ωB97M-V": 9.52, "PBE0-D3(BJ)": 9.52, "r²SCAN-D4": 9.43, "B2GP-PLYP-D3(BJ)": 9.83, "CCSD(T)": 9.74}, {"member": "e⁻ + LaH → La⁺ + H + 2 e⁻ (X = H)", "note": "In ωB97M-V, LaH is a mixture of spins (⟨S²⟩ is 0.30, against 0.00 for a pure singlet), and no energy is corrected for that. One determinant may give only part of the spin–orbit lowering of the free La⁺, so thresholds that produce it may be too high.", "ωB97M-V": 8.19, "PBE0-D3(BJ)": 8.11, "r²SCAN-D4": 8.16, "B2GP-PLYP-D3(BJ)": 8.18, "CCSD(T)": 8.29}, {"member": "e⁻ + LaMe → La⁺ + CH3 + 2 e⁻ (X = Me)", "note": "One determinant may give only part of the spin–orbit lowering of the free La⁺, so thresholds that produce it may be too high.", "ωB97M-V": 8.17, "PBE0-D3(BJ)": 8.12, "r²SCAN-D4": 8.0, "B2GP-PLYP-D3(BJ)": 8.26, "CCSD(T)": 8.33}, {"member": "e⁻ + LaF → La⁺ + F + 2 e⁻ (X = F)", "note": "In ωB97M-V, LaF is a mixture of spins (⟨S²⟩ is 0.21, against 0.00 for a pure singlet), and no energy is corrected for that. One determinant may give only part of the spin–orbit lowering of the free La⁺, so thresholds that produce it may be too high.", "ωB97M-V": 12.16, "PBE0-D3(BJ)": 12.0, "r²SCAN-D4": 12.15, "B2GP-PLYP-D3(BJ)": 12.2, "CCSD(T)": 12.29}, {"member": "e⁻ + LaCl → La⁺ + Cl + 2 e⁻ (X = Cl)", "note": "The methods disagree on the spin of LaCl: the triplet is lower in r²SCAN-D4, by up to 0.02 eV. The relaxed LaCl is taken as the singlet in every method. In ωB97M-V, LaCl is a mixture of spins (⟨S²⟩ is 0.33, against 0.00 for a pure singlet), and no energy is corrected for that. Its own record has more doubts.", "ωB97M-V": 10.61, "PBE0-D3(BJ)": 10.58, "r²SCAN-D4": 10.64, "B2GP-PLYP-D3(BJ)": 10.76, "CCSD(T)": 10.67}, {"member": "e⁻ + LaBr → La⁺ + Br + 2 e⁻ (X = Br)", "note": "The methods disagree on the spin of LaBr: the triplet is lower in r²SCAN-D4, by up to 0.03 eV. The relaxed LaBr is taken as the singlet in every method. The spin–orbit shift, which is only rough for a transition metal's ions, is 0.17 eV for this value. Its own record has more doubts.", "ωB97M-V": 9.87, "PBE0-D3(BJ)": 9.96, "r²SCAN-D4": 10.03, "B2GP-PLYP-D3(BJ)": 10.19, "CCSD(T)": 10.01}, {"member": "e⁻ + La(NH2) → La⁺ + NH2 + 2 e⁻ (X = NH2, amido)", "note": "One determinant may give only part of the spin–orbit lowering of the free La⁺, so thresholds that produce it may be too high.", "ωB97M-V": 9.57, "PBE0-D3(BJ)": 9.43, "r²SCAN-D4": 9.36, "B2GP-PLYP-D3(BJ)": 9.68, "CCSD(T)": 9.75}, {"member": "e⁻ + La(OH) → La⁺ + OH + 2 e⁻ (X = OH, hydroxo)", "note": "One determinant may give only part of the spin–orbit lowering of the free La⁺, so thresholds that produce it may be too high.", "ωB97M-V": 10.89, "PBE0-D3(BJ)": 10.71, "r²SCAN-D4": 10.73, "B2GP-PLYP-D3(BJ)": 10.99, "CCSD(T)": 11.11}, {"member": "e⁻ + La(OMe) → La⁺ + OCH3 + 2 e⁻ (X = OMe, methoxo)", "note": "One determinant may give only part of the spin–orbit lowering of the free La⁺, so thresholds that produce it may be too high.", "ωB97M-V": 10.41, "PBE0-D3(BJ)": 10.22, "r²SCAN-D4": 10.19, "B2GP-PLYP-D3(BJ)": 10.62, "CCSD(T)": 10.72}, {"member": "e⁻ + La(SH) → La⁺ + SH + 2 e⁻ (X = SH, sulfanyl)", "note": "In ωB97M-V, La(SH) is a mixture of spins (⟨S²⟩ is 0.26, against 0.00 for a pure singlet), and no energy is corrected for that. One determinant may give only part of the spin–orbit lowering of the free La⁺, so thresholds that produce it may be too high.", "ωB97M-V": 9.29, "PBE0-D3(BJ)": 9.31, "r²SCAN-D4": 9.31, "B2GP-PLYP-D3(BJ)": 9.5, "CCSD(T)": 9.41}, {"member": "e⁻ + La(iPr-fmd) → La⁺ + iPr-fmd + 2 e⁻ (X = iPr-fmd, N,N'-diisopropylformamidinato)", "note": "The methods disagree on the spin of La(iPr-fmd): the triplet is lower in r²SCAN-D4, by up to 0.21 eV. The relaxed La(iPr-fmd) is taken as the singlet in every method. One determinant may give only part of the spin–orbit lowering of the free La⁺, so thresholds that produce it may be too high.", "ωB97M-V": 10.0, "PBE0-D3(BJ)": 9.76, "r²SCAN-D4": 9.46, "B2GP-PLYP-D3(BJ)": 10.32}], "agreement": {"margin": 0.05, "all methods": {"on_each_member's_sign": {"agree": 12, "disagree": 0}, "on_each_pair's_order": {"agree": 57, "disagree": 2, "too_close_to_tell": 7}}, "PBE0-D3(BJ) against ωB97M-V": {"on_each_member's_sign": {"agree": 12, "disagree": 0}, "on_each_pair's_order": {"agree": 62, "disagree": 1, "too_close_to_tell": 3}, "mean_difference": -0.0792, "mean_absolute_difference_as_percent_of_the_mean_size": 1.0, "mean_absolute_difference_in_changes_between_members_as_percent_of_their_mean_size": 9.6}, "r²SCAN-D4 against ωB97M-V": {"on_each_member's_sign": {"agree": 12, "disagree": 0}, "on_each_pair's_order": {"agree": 59, "disagree": 1, "too_close_to_tell": 6}, "mean_difference": -0.107, "mean_absolute_difference_as_percent_of_the_mean_size": 1.4, "mean_absolute_difference_in_changes_between_members_as_percent_of_their_mean_size": 15.3}, "B2GP-PLYP-D3(BJ) against ωB97M-V": {"on_each_member's_sign": {"agree": 12, "disagree": 0}, "on_each_pair's_order": {"agree": 62, "disagree": 0, "too_close_to_tell": 4}, "mean_difference": 0.179, "mean_absolute_difference_as_percent_of_the_mean_size": 1.8, "mean_absolute_difference_in_changes_between_members_as_percent_of_their_mean_size": 10.8}, "CCSD(T) against ωB97M-V": {"on_each_member's_sign": {"agree": 11, "disagree": 0}, "on_each_pair's_order": {"agree": 50, "disagree": 0, "too_close_to_tell": 5}, "mean_difference": 0.166, "mean_absolute_difference_as_percent_of_the_mean_size": 1.7, "mean_absolute_difference_in_changes_between_members_as_percent_of_their_mean_size": 6.0}}}, {"quantity": "the threshold at 0 K of dissociative attachment, with the electron on what remains, in eV", "methods_and_checks": ["A threshold is the least energy that an electron has to bring for the parts at rest, with no barrier or resonance calculated, and a negative one means that the step gives out energy. Single points in PySCF, in a triple-zeta basis with diffuse functions (quadruple zeta for CCSD(T)), on ωB97X-D3(BJ) structures, with a shared spin–orbit shift and, unless the value is vertical, zero-point energy. A member may never have been made. Each ion has the lowest form that any start reached. Other isomers weren't searched for, and may lie lower. Thresholds of attachment aren't checked against measurements."], "members": [{"member": "e⁻ + LaCp → La⁻ + Cp (X = Cp)", "note": "The methods disagree on the spin of LaCp: the triplet is lower in PBE0-D3(BJ) and r²SCAN-D4, by up to 0.06 eV. The relaxed LaCp is taken as the singlet in every method. In ωB97M-V, LaCp is a mixture of spins (⟨S²⟩ is 0.45, against 0.00 for a pure singlet), and no energy is corrected for that. Its own record has more doubts.", "ωB97M-V": 3.87, "PBE0-D3(BJ)": 3.69, "r²SCAN-D4": 3.57, "B2GP-PLYP-D3(BJ)": 4.0, "CCSD(T)": 3.7}, {"member": "e⁻ + La(iPrCp) → La⁻ + iPrCp (X = iPrCp, isopropylcyclopentadienyl)", "note": "The methods disagree on the spin of La(iPrCp): the triplet is lower in PBE0-D3(BJ) and r²SCAN-D4, by up to 0.03 eV. The relaxed La(iPrCp) is taken as the singlet in every method. In ωB97M-V, La(iPrCp) is a mixture of spins (⟨S²⟩ is 0.43, against 0.00 for a pure singlet), and no energy is corrected for that. Its own record has more doubts.", "ωB97M-V": 3.81, "PBE0-D3(BJ)": 3.62, "r²SCAN-D4": 3.49, "B2GP-PLYP-D3(BJ)": 3.95, "CCSD(T)": 3.67}, {"member": "e⁻ + LaH → La⁻ + H (X = H)", "note": "In ωB97M-V, LaH is a mixture of spins (⟨S²⟩ is 0.30, against 0.00 for a pure singlet), and no energy is corrected for that. One determinant may give only part of the spin–orbit lowering of the free La⁻, so thresholds that produce it may be too high.", "ωB97M-V": 2.48, "PBE0-D3(BJ)": 2.2, "r²SCAN-D4": 2.22, "B2GP-PLYP-D3(BJ)": 2.3, "CCSD(T)": 2.22}, {"member": "e⁻ + LaMe → La⁻ + CH3 (X = Me)", "note": "One determinant may give only part of the spin–orbit lowering of the free La⁻, so thresholds that produce it may be too high.", "ωB97M-V": 2.45, "PBE0-D3(BJ)": 2.21, "r²SCAN-D4": 2.05, "B2GP-PLYP-D3(BJ)": 2.37, "CCSD(T)": 2.26}, {"member": "e⁻ + LaF → La⁻ + F (X = F)", "note": "In ωB97M-V, LaF is a mixture of spins (⟨S²⟩ is 0.21, against 0.00 for a pure singlet), and no energy is corrected for that. One determinant may give only part of the spin–orbit lowering of the free La⁻, so thresholds that produce it may be too high.", "ωB97M-V": 6.45, "PBE0-D3(BJ)": 6.1, "r²SCAN-D4": 6.2, "B2GP-PLYP-D3(BJ)": 6.32, "CCSD(T)": 6.22}, {"member": "e⁻ + LaCl → La⁻ + Cl (X = Cl)", "note": "The methods disagree on the spin of LaCl: the triplet is lower in r²SCAN-D4, by up to 0.02 eV. The relaxed LaCl is taken as the singlet in every method. In ωB97M-V, LaCl is a mixture of spins (⟨S²⟩ is 0.33, against 0.00 for a pure singlet), and no energy is corrected for that. Its own record has more doubts.", "ωB97M-V": 4.89, "PBE0-D3(BJ)": 4.67, "r²SCAN-D4": 4.7, "B2GP-PLYP-D3(BJ)": 4.87, "CCSD(T)": 4.6}, {"member": "e⁻ + LaBr → La⁻ + Br (X = Br)", "note": "The methods disagree on the spin of LaBr: the triplet is lower in r²SCAN-D4, by up to 0.03 eV. The relaxed LaBr is taken as the singlet in every method. The spin–orbit shift, which is only rough for a transition metal's ions, is 0.15 eV for this value. Its own record has more doubts.", "ωB97M-V": 4.16, "PBE0-D3(BJ)": 4.05, "r²SCAN-D4": 4.08, "B2GP-PLYP-D3(BJ)": 4.31, "CCSD(T)": 3.94}, {"member": "e⁻ + La(NH2) → La⁻ + NH2 (X = NH2, amido)", "note": "One determinant may give only part of the spin–orbit lowering of the free La⁻, so thresholds that produce it may be too high.", "ωB97M-V": 3.85, "PBE0-D3(BJ)": 3.53, "r²SCAN-D4": 3.41, "B2GP-PLYP-D3(BJ)": 3.8, "CCSD(T)": 3.68}, {"member": "e⁻ + La(OH) → La⁻ + OH (X = OH, hydroxo)", "note": "One determinant may give only part of the spin–orbit lowering of the free La⁻, so thresholds that produce it may be too high.", "ωB97M-V": 5.18, "PBE0-D3(BJ)": 4.8, "r²SCAN-D4": 4.78, "B2GP-PLYP-D3(BJ)": 5.11, "CCSD(T)": 5.04}, {"member": "e⁻ + La(OMe) → La⁻ + OCH3 (X = OMe, methoxo)", "note": "One determinant may give only part of the spin–orbit lowering of the free La⁻, so thresholds that produce it may be too high.", "ωB97M-V": 4.7, "PBE0-D3(BJ)": 4.31, "r²SCAN-D4": 4.25, "B2GP-PLYP-D3(BJ)": 4.74, "CCSD(T)": 4.65}, {"member": "e⁻ + La(SH) → La⁻ + SH (X = SH, sulfanyl)", "note": "In ωB97M-V, La(SH) is a mixture of spins (⟨S²⟩ is 0.26, against 0.00 for a pure singlet), and no energy is corrected for that. One determinant may give only part of the spin–orbit lowering of the free La⁻, so thresholds that produce it may be too high.", "ωB97M-V": 3.58, "PBE0-D3(BJ)": 3.4, "r²SCAN-D4": 3.36, "B2GP-PLYP-D3(BJ)": 3.62, "CCSD(T)": 3.34}, {"member": "e⁻ + La(iPr-fmd) → La⁻ + iPr-fmd (X = iPr-fmd, N,N'-diisopropylformamidinato)", "note": "The methods disagree on the spin of La(iPr-fmd): the triplet is lower in r²SCAN-D4, by up to 0.21 eV. The relaxed La(iPr-fmd) is taken as the singlet in every method. One determinant may give only part of the spin–orbit lowering of the free La⁻, so thresholds that produce it may be too high.", "ωB97M-V": 4.29, "PBE0-D3(BJ)": 3.85, "r²SCAN-D4": 3.52, "B2GP-PLYP-D3(BJ)": 4.44}], "agreement": {"margin": 0.05, "all methods": {"on_each_member's_sign": {"agree": 12, "disagree": 0}, "on_each_pair's_order": {"agree": 57, "disagree": 2, "too_close_to_tell": 7}}, "PBE0-D3(BJ) against ωB97M-V": {"on_each_member's_sign": {"agree": 12, "disagree": 0}, "on_each_pair's_order": {"agree": 62, "disagree": 1, "too_close_to_tell": 3}, "mean_difference": -0.273, "mean_absolute_difference_as_percent_of_the_mean_size": 6.6, "mean_absolute_difference_in_changes_between_members_as_percent_of_their_mean_size": 9.6}, "r²SCAN-D4 against ωB97M-V": {"on_each_member's_sign": {"agree": 12, "disagree": 0}, "on_each_pair's_order": {"agree": 59, "disagree": 1, "too_close_to_tell": 6}, "mean_difference": -0.34, "mean_absolute_difference_as_percent_of_the_mean_size": 8.2, "mean_absolute_difference_in_changes_between_members_as_percent_of_their_mean_size": 15.2}, "B2GP-PLYP-D3(BJ) against ωB97M-V": {"on_each_member's_sign": {"agree": 12, "disagree": 0}, "on_each_pair's_order": {"agree": 62, "disagree": 0, "too_close_to_tell": 4}, "mean_difference": 0.01, "mean_absolute_difference_as_percent_of_the_mean_size": 2.4, "mean_absolute_difference_in_changes_between_members_as_percent_of_their_mean_size": 10.8}, "CCSD(T) against ωB97M-V": {"on_each_member's_sign": {"agree": 11, "disagree": 0}, "on_each_pair's_order": {"agree": 50, "disagree": 0, "too_close_to_tell": 5}, "mean_difference": -0.191, "mean_absolute_difference_as_percent_of_the_mean_size": 4.6, "mean_absolute_difference_in_changes_between_members_as_percent_of_their_mean_size": 5.8}}}]}